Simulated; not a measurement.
{"material": "amorphous SiO₂/largely crystalline HfO₂ with an oxide layer of 75% Po and 25% Ga", "family": "dipole layers between amorphous silica and largely crystalline hafnia", "design": {"dopant": "Po", "codopant": "Ga", "share": 25}, "added_cations_1e14_per_cm2": {"Ga": 1.81, "Po": 5.44}, "method": "Learned potentials made this structure. NEP89 quenched the two films, and PET-MAD relaxed them, and then, with every mass set to 25 u, melted the middle of the stack at 5000 K, held it at 3200 K for 4.5 ps, cooled it to 1400 K in 9 ps and then to 100 K, and relaxed it. r²SCAN at 500 eV (PAW, Γ point, dipole correction) then relaxed it for up to 12 steps, towards 0.12 eV/Å. Atoms tagged 0 stayed where the potentials put them, and those tagged 2 moved as one body. The undoped stacks' and crystalline oxides' values were calculated beforehand in the DFT code, with the same PAW files. A threshold shift is the vacuum step of a blank, which is the same stack with a layer of HfO₂, less this stack's.", "check_against_measurements": "This method missed its check: for six elements, differences between mean shifts were 0.32 V off, where 0.25 was allowed and predicting no change gives 0.44. That supports a large change's direction, and not its size. The other quantities are unchecked. No measured shift was compared for Ga. No measured shift was compared for Po.", "limits": "There is no silicon channel, gate metal or fixed charge, and the layer was put at the interface by hand. The potentials have no explicit long-range electrostatics. PET-MAD's energies favour large dipoles more than r²SCAN's do, so it probably exaggerates differences between layers. The slab's free faces can set its gap. The melt's height is fixed by an assumed volume for each oxide, which the added thickness mostly repeats.", "note": "This is one small glass. Its step scatters from glass to glass by 0.6 to 1.2 V, depending on the layer, so only the mean of many is a prediction. A state's shares are as the DFT code divides it among the atoms, and another division would give other shares.", "zero_of_the_shifts": "The blank only adds HfO₂ to HfO₂, which should shift nothing, yet its vacuum step lies 0.26 ± 0.05 V from that of the stack with no layer, for an unknown cause. So the zero of these shifts is unsure by about that much, and those from the blank were mostly more negative than the measured ones.", "threshold_shift_of_all_cells_V": {"mean": -0.705, "standard_error": 0.066, "cells": 123, "mean_from_the_stack_with_no_layer": -0.446}, "r2SCAN": {"vacuum_step_hafnia_less_silica_eV": -0.378, "slab_gap_eV": 2.437, "highest_filled_state_shares": {"O": 0.95, "Si": 0.0, "Hf": 0.04, "Po": 0.0, "Ga": 0.0}, "lowest_empty_state_shares": {"O": 0.42, "Si": 0.04, "Hf": 0.0, "Po": 0.54, "Ga": 0.0}, "threshold_shift_V": -0.961, "largest_force_left_eV_per_angstrom": 0.094, "dopants": {"Ga": {"effective_coordination_number": 4.51, "oxygen_bond_angstrom": 1.918, "share_of_its_oxygens_on_Si": 0.0, "share_of_its_oxygens_on_Hf": 1.0}, "Po": {"effective_coordination_number": 3.53, "oxygen_bond_angstrom": 2.067, "share_of_its_oxygens_on_Si": 0.39, "share_of_its_oxygens_on_Hf": 0.39}}, "Si_O_Si_bridges": 43, "oxygens_on_one_Si": 10, "O_O_bonds": 0}, "structure_from_the_learned_potentials": {"cell_angstrom": [10.5, 10.5, 30.0], "elements": "O Si O O O O Si O O O Si O O O Si O O Si O Si O Si O O O Si O Si Si O Si Si O O O O Si O O O O O Si O O O O O Si Si Si Si O O O O O O O O Si O O Si Si Si O O Si O Si O Hf O O O Hf Hf Hf O O O Hf Hf O O O Hf Hf O O Hf O O O O Hf O O Hf Hf Hf O O O O O O Hf O Hf O O O O O Hf O Hf Hf O Hf O Hf O O O O O O Hf O Hf O O O O O Hf Hf O O O O O O Po Po Po O O O Ga O O O O O O O Po O Po Po O O Ga", "tags": "10101111011001011011101010001011110111000010000100101010010000010110110022222221112212211212111112211222112221112121212121212121221122121211121111111111111111111111111", "positions_angstrom": [[6.444, 0.024, 15.713], [9.276, 6.598, 9.019], [1.534, 10.101, 10.896], [2.996, 5.014, 5.302], [9.409, 0.363, 10.329], [3.742, 7.542, 13.71], [4.312, 4.356, 11.135], [10.296, 0.407, 12.73], [1.563, 6.036, 7.033], [8.745, 6.405, 10.497], [0.28, 0.597, 11.221], [9.256, 2.443, 7.587], [2.486, 1.594, 9.027], [9.694, 4.389, 14.364], [8.118, 1.306, 7.476], [8.25, 6.176, 15.621], [7.329, 3.172, 13.794], [5.619, 5.34, 8.573], [2.744, 8.59, 15.995], [2.994, 9.411, 10.62], [2.721, 7.803, 10.886], [3.418, 9.474, 7.556], [8.287, 4.256, 11.656], [8.483, 7.932, 8.501], [4.233, 9.882, 11.588], [4.455, 5.193, 6.005], [5.246, 6.572, 5.643], [1.819, 4.564, 6.37], [9.875, 0.316, 14.277], [4.248, 5.209, 7.663], [5.791, 9.454, 11.81], [1.726, 2.797, 9.841], [5.176, 5.261, 10.101], [3.011, 3.648, 10.46], [0.328, 7.123, 8.966], [0.65, 10.437, 15.131], [9.433, 6.033, 14.544], [5.537, 3.518, 11.87], [0.644, 3.569, 8.874], [4.739, 2.2, 7.719], [10.146, 8.079, 6.592], [4.772, 8.794, 6.98], [9.269, 5.575, 11.78], [6.522, 4.073, 8.054], [7.016, 1.912, 6.442], [3.622, 9.763, 9.159], [6.17, 6.789, 8.101], [6.826, 9.939, 10.661], [5.922, 2.996, 6.963], [5.887, 7.631, 6.728], [7.796, 0.707, 10.343], [8.675, 8.676, 7.075], [2.616, 5.752, 15.993], [8.685, 10.321, 7.124], [9.28, 1.747, 14.794], [0.257, 4.085, 6.266], [2.465, 3.141, 6.891], [5.952, 7.827, 11.935], [2.119, 8.528, 7.409], [7.323, 1.287, 8.89], [10.026, 3.853, 7.72], [3.101, 0.407, 6.823], [5.366, 3.873, 5.703], [8.648, 3.242, 14.828], [0.922, 7.451, 7.472], [7.037, 9.575, 14.528], [0.381, 5.418, 11.763], [9.201, 5.213, 8.12], [7.155, 3.228, 12.156], [7.491, 1.808, 11.491], [3.167, 1.871, 7.571], [7.318, 8.254, 6.238], [9.632, 2.388, 23.168], [8.277, 9.391, 24.629], [3.026, 5.887, 24.639], [8.276, 5.887, 24.63], [9.644, 5.886, 23.162], [6.975, 4.135, 24.268], [9.644, 9.388, 23.16], [10.218, 5.96, 17.375], [7.375, 6.686, 18.617], [9.225, 9.579, 20.975], [1.73, 7.637, 24.268], [6.981, 7.638, 24.26], [1.63, 2.346, 20.908], [8.218, 0.651, 22.678], [5.827, 2.389, 24.696], [10.245, 9.646, 19.03], [8.058, 7.561, 20.473], [2.968, 4.13, 22.687], [4.017, 9.408, 21.106], [1.722, 0.639, 24.276], [4.26, 4.037, 19.13], [6.813, 5.911, 20.89], [5.359, 2.273, 16.683], [8.789, 6.438, 13.082], [2.824, 7.561, 20.436], [0.574, 2.388, 24.698], [5.497, 4.135, 22.884], [2.628, 0.489, 20.471], [2.8, 4.1, 20.592], [4.392, 5.888, 23.166], [0.248, 4.135, 22.885], [5.836, 5.893, 24.688], [1.416, 4.068, 19.042], [9.408, 2.526, 21.111], [2.98, 7.64, 22.684], [5.496, 0.642, 22.884], [4.38, 2.389, 23.175], [3.777, 0.112, 18.85], [0.171, 2.516, 19.549], [4.142, 5.831, 20.952], [5.837, 9.386, 24.69], [6.311, 0.946, 18.981], [5.507, 7.639, 22.872], [6.768, 4.06, 18.953], [6.975, 0.64, 24.267], [4.141, 2.264, 20.932], [4.391, 9.389, 23.168], [1.361, 7.151, 16.612], [3.018, 2.39, 24.656], [0.275, 5.852, 19.396], [8.219, 4.128, 22.68], [7.983, 4.179, 20.621], [0.585, 5.891, 24.692], [9.371, 5.829, 21.034], [3.026, 9.39, 24.64], [1.093, 0.814, 18.939], [0.248, 0.642, 22.885], [2.967, 0.651, 22.689], [5.501, 5.838, 19.237], [5.29, 5.532, 17.128], [1.723, 4.135, 24.275], [8.268, 2.389, 24.647], [1.644, 5.882, 20.923], [0.259, 7.638, 22.875], [6.865, 2.436, 20.962], [8.232, 7.64, 22.674], [7.794, 0.621, 20.643], [8.272, 5.297, 17.397], [8.643, 9.74, 14.408], [0.584, 9.385, 24.691], [1.53, 9.214, 20.345], [9.08, 1.11, 19.105], [6.777, 9.284, 20.325], [0.664, 9.013, 17.397], [7.606, 0.959, 17.307], [3.8, 4.263, 16.695], [2.182, 10.401, 16.523], [6.283, 10.158, 13.196], [3.695, 5.369, 12.263], [4.567, 7.701, 19.189], [5.089, 9.474, 19.529], [9.76, 7.686, 19.391], [3.263, 0.926, 14.95], [9.348, 4.204, 19.032], [4.298, 3.828, 14.72], [8.417, 9.67, 17.728], [1.92, 6.917, 18.64], [6.506, 8.073, 14.767], [5.028, 1.857, 14.757], [0.852, 2.104, 11.008], [5.548, 6.711, 13.605], [2.109, 6.72, 12.547], [0.302, 6.848, 14.805], [8.181, 3.511, 16.343], [5.507, 2.623, 19.632]]}, "structure_after_r2SCAN": {"cell_angstrom": [10.5, 10.5, 30.0], "elements": "O Si O O O O Si O O O Si O O O Si O O Si O Si O Si O O O Si O Si Si O Si Si O O O O Si O O O O O Si O O O O O Si Si Si Si O O O O O O O O Si O O Si Si Si O O Si O Si O Hf O O O Hf Hf Hf O O O Hf Hf O O O Hf Hf O O Hf O O O O Hf O O Hf Hf Hf O O O O O O Hf O Hf O O O O O Hf O Hf Hf O Hf O Hf O O O O O O Hf O Hf O O O O O Hf Hf O O O O O O Po Po Po O O O Ga O O O O O O O Po O Po Po O O Ga", "tags": "10101111011001011011101010001011110111000010000100101010010000010110110022222221112212211212111112211222112221112121212121212121221122121211121111111111111111111111111", "positions_angstrom": [[6.249, 0.322, 15.659], [9.276, 6.598, 9.019], [1.467, 10.13, 10.875], [2.996, 5.014, 5.302], [9.353, 0.395, 10.358], [3.689, 7.543, 13.853], [4.261, 4.41, 11.134], [10.239, 0.488, 12.759], [1.563, 6.036, 7.033], [8.732, 6.407, 10.494], [0.224, 0.631, 11.245], [9.256, 2.443, 7.587], [2.486, 1.594, 9.027], [9.447, 4.497, 14.497], [8.118, 1.306, 7.476], [7.704, 6.111, 15.582], [7.194, 3.166, 13.824], [5.619, 5.34, 8.573], [2.375, 8.598, 16.214], [2.931, 9.44, 10.618], [2.648, 7.851, 10.989], [3.418, 9.474, 7.556], [8.216, 4.285, 11.706], [8.483, 7.932, 8.501], [4.148, 9.948, 11.581], [4.455, 5.193, 6.005], [5.246, 6.572, 5.643], [1.819, 4.564, 6.37], [9.74, 0.408, 14.296], [4.248, 5.209, 7.663], [5.703, 9.527, 11.829], [1.72, 2.794, 9.841], [5.153, 5.281, 10.095], [2.991, 3.659, 10.445], [0.328, 7.123, 8.966], [0.453, 10.393, 15.157], [9.033, 6.104, 14.64], [5.463, 3.578, 11.907], [0.644, 3.569, 8.874], [4.739, 2.2, 7.719], [10.146, 8.079, 6.592], [4.772, 8.794, 6.98], [9.156, 5.638, 11.855], [6.522, 4.073, 8.054], [7.016, 1.912, 6.442], [3.622, 9.763, 9.159], [6.17, 6.789, 8.101], [6.765, 9.976, 10.685], [5.922, 2.996, 6.963], [5.887, 7.631, 6.728], [7.743, 0.735, 10.366], [8.675, 8.676, 7.075], [2.078, 5.799, 16.072], [8.685, 10.321, 7.124], [9.236, 1.862, 14.827], [0.257, 4.085, 6.266], [2.465, 3.141, 6.891], [5.864, 7.911, 12.048], [2.119, 8.528, 7.409], [7.323, 1.287, 8.89], [10.026, 3.853, 7.72], [3.101, 0.407, 6.823], [5.366, 3.873, 5.703], [8.461, 3.279, 14.909], [0.922, 7.451, 7.472], [6.85, 9.811, 14.554], [0.268, 5.567, 11.956], [9.201, 5.213, 8.12], [7.076, 3.256, 12.191], [7.414, 1.855, 11.484], [3.167, 1.871, 7.571], [7.318, 8.254, 6.238], [9.031, 2.453, 23.268], [7.676, 9.456, 24.728], [2.425, 5.952, 24.738], [7.676, 5.952, 24.729], [9.044, 5.951, 23.261], [6.374, 4.2, 24.367], [9.044, 9.454, 23.259], [9.634, 6.054, 17.466], [6.869, 6.715, 18.696], [8.633, 9.633, 21.063], [1.129, 7.702, 24.368], [6.381, 7.703, 24.359], [1.059, 2.418, 21.019], [7.617, 0.716, 22.778], [5.226, 2.454, 24.796], [9.704, 9.715, 19.131], [7.516, 7.622, 20.575], [2.368, 4.195, 22.787], [3.448, 9.487, 21.184], [1.121, 0.704, 24.375], [3.708, 4.13, 19.203], [6.23, 5.973, 20.959], [5.062, 2.445, 16.744], [8.49, 6.465, 13.112], [2.252, 7.624, 20.551], [-0.026, 2.453, 24.797], [4.896, 4.2, 22.983], [2.068, 0.572, 20.57], [2.234, 4.185, 20.687], [3.792, 5.953, 23.265], [-0.352, 4.2, 22.985], [5.236, 5.958, 24.788], [0.859, 4.139, 19.148], [8.841, 2.635, 21.208], [2.38, 7.705, 22.783], [4.895, 0.707, 22.983], [3.779, 2.454, 23.274], [3.198, 0.141, 18.906], [-0.384, 2.589, 19.668], [3.563, 5.895, 21.036], [5.237, 9.451, 24.789], [5.747, 1.004, 19.074], [4.906, 7.704, 22.971], [6.228, 4.103, 19.009], [6.374, 0.705, 24.366], [3.559, 2.317, 20.984], [3.791, 9.454, 23.267], [0.865, 7.243, 16.74], [2.417, 2.456, 24.756], [-0.301, 5.918, 19.501], [7.618, 4.194, 22.779], [7.419, 4.238, 20.721], [-0.016, 5.956, 24.792], [8.788, 5.892, 21.118], [2.425, 9.456, 24.739], [0.548, 0.902, 19.025], [-0.352, 0.707, 22.984], [2.366, 0.716, 22.788], [4.954, 5.912, 19.33], [4.814, 5.64, 17.177], [1.123, 4.2, 24.374], [7.668, 2.454, 24.747], [1.059, 5.953, 21.029], [-0.342, 7.703, 22.974], [6.287, 2.506, 21.054], [7.631, 7.705, 22.774], [7.195, 0.666, 20.765], [7.736, 5.324, 17.467], [8.445, 9.91, 14.371], [-0.016, 9.45, 24.79], [0.966, 9.295, 20.439], [8.52, 1.169, 19.268], [6.206, 9.328, 20.394], [0.189, 9.114, 17.511], [7.124, 1.109, 17.473], [3.337, 4.374, 16.734], [1.793, 10.406, 16.728], [6.11, 10.305, 13.19], [3.598, 5.426, 12.22], [4.005, 7.751, 19.286], [4.522, 9.521, 19.607], [9.22, 7.764, 19.495], [2.963, 1.089, 15.264], [8.787, 4.268, 19.11], [3.942, 3.982, 14.788], [7.934, 9.796, 17.76], [1.365, 6.972, 18.75], [6.313, 8.321, 14.898], [4.656, 2.013, 14.855], [0.832, 2.123, 11.008], [5.562, 6.871, 13.769], [2.11, 6.762, 12.653], [-0.208, 7.032, 14.975], [7.903, 3.491, 16.403], [4.949, 2.696, 19.716]]}, "run_times": ["melt and quench of 2 cells with the learned potential PET-MAD, 64 runs (167 atoms): 2,151 to 11,276 s each on 4 vCPUs (AMD EPYC, Intel Xeon).", "r²SCAN relaxation, 127 runs (167 atoms): 520 to 3,984 s each on 16 vCPUs (AMD EPYC, Intel Xeon).", "HSE06 single point, 4 runs (167 atoms): 663 to 1,108 s each on 16 vCPUs (AMD EPYC, Intel Xeon)."]}